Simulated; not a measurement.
{"step": "cyclo[CH(SiI2)CHCHCHCH]* → (Cp)* + SiI2*", "abbreviations": {"Cp": "cyclopentadienyl, C5H5"}, "face": "NiSi₂(111)", "about": "Part of a network of reactions for the thermal atomic layer deposition of NiSi2 on itself. The slab was cut from the crystal at rev-vdW-DF2's lattice (a = 5.437 Å), and is 10.9 Å thick, with its lowest 50% of atoms held and Si outermost. In rev-vdW-DF2 it had the lowest surface energy of 18 endings of 9 low-index faces that aren't polar, each in its smallest cell, at chemical potentials midway between those of the film's equilibria with its two neighbouring solids. In rev-vdW-DF2's tests of this slab with Cl, CO and an adatom, a finer k-mesh than the energies' moved an energy of adsorption by up to 0.02 eV (2.5%), a wider cell (where the site was the same) by 0.009 eV (1.1%), and more held layers by 0.01 eV (1.2%), where the percentages are of those energies' mean size.", "method": "Plane-wave PAW DFT in our DFT code. rev-vdW-DF2 made the structures and vibrations, from starts that learned potentials proposed, and r²SCAN+rVV10, optB88-vdW and RPBE are single points on those structures. optB88-vdW is close kin to rev-vdW-DF2, so their agreement shows little, and RPBE has no dispersion, so it binds large fragments too weakly. A star marks what is adsorbed. Each fragment is alone in its cell on a clean face, where a film that grows is crowded and rough. Energies are electronic, with no zero-point energy unless they say so. The slab is Ni36Si72, with its lowest 54 atoms held, in a cell of 1.15 nm² by 27.5 Å, with a dipole correction. Its k-mesh is 2×2 shifted for structures and 3×3 shifted for energies, which are extrapolated from a Gaussian smearing of 0.2 eV. Each energy had a search for lower electronic states. rev-vdW-DF2's also tested for a magnet, and the other methods have spin only where it found one. Wavenumbers are with the slab held still, so by the reduced mass the stretch of a bond to one of its atoms is too low, by up to about half where that atom is much the lighter. Reactants and products are each at their lowest found, and apart, from runs that aren't among those timed here. Atoms count as bonded within 1.22 times the sum of their covalent radii plus 0.1 Å, and hollows of different stacking aren't told apart.", "search": "The learned potential PET-MAD began 18 scans and 40 guesses with the bonds half made, and refined the lowest, which it also tried at 24 other places. Another learned potential climbed from 32 copies of the lowest tops. DFT tried 1 of the lowest paths, and a lower one may exist. Moves between sites and conformers are taken to be faster than the step. One calculator jumped between all these structures, which is the likely cause of any warning on its trajectory's energy.", "known_errors": ["Against 15 barriers of small molecules on Ru, Rh, Ir and NiAl, derived from measurements (three are those of functionals that match molecular beams, one of them RPBE), the mean absolute error was 0.41 eV (46% of the mean size) in rev-vdW-DF2, 0.50 (55%) in r²SCAN+rVV10, 0.35 (39%) in optB88-vdW and 0.16 (18%) in RPBE. On average rev-vdW-DF2 put the 7 from the gas 0.56 eV (77%) too low, the 5 splittings on the surface 0.29 eV (31%) too low and the 3 recombinations 0.28 eV (22%) too high. In rev-vdW-DF2, 29 differences between them of over 0.2 eV (0.87 on average) were 58% off, and 86% had the right sign. So rev-vdW-DF2 missed our pass mark (0.2 eV and 25%, with differences under 50% off and 85% right in sign). RPBE met it. Trends between faces are barely tested. No measured case had a halogen, a precursor or a large ligand, or was on Mo or a silicide.", "A random 162 steps were searched again on PET-MAD alone, about three times as hard and from another seed. In rev-vdW-DF2 its top was over 0.1 eV lower (about 14% of a typical barrier) in 24, and that much higher in 11. Only 10 of the lower ones were converged saddles that lead to the products, and those were at most 0.5 eV lower.", "As a test of the program alone, VASP made r²SCAN+rVV10 single points on the same structures for 1099 steps of smaller fragments without spin. Its barriers differed from our DFT code's by a mean 0.004 eV (0.6% of their mean size), and by at most 0.03."], "outcome": "The top is a saddle that was converged on DFT's forces, with a negative curvature along its mode. DFT relaxations from its two sides gave the structures before and after it. Those could stop at 0.05 eV/Å, so either may be a shelf and no true minimum.", "top_above_the_reactants_eV": {"rev-vdW-DF2": 1.3, "r²SCAN+rVV10": 1.6, "optB88-vdW": 1.38, "RPBE": 1.46, "range": "0.30 eV, 21% of their mean size (0.30 eV without RPBE)"}, "rates": {"about": "By transition-state theory, at kT/h over the highest in free energy of the top and the two sides, with no tunnelling, diffusion or count of equivalent paths. Where two fragments meet, a constant is per site, and is to be multiplied by both coverages. The adsorbate's atoms vibrate harmonically on a rigid slab, with imaginary modes and those under 50 cm⁻¹ raised to that, which understates the entropy of what is loosely bound.", "°C": [200, 300, 400], "forward": {"rev-vdW-DF2_zero_point_change_to_the_top_eV": -0.07, "rev-vdW-DF2_prefactor_over_the_top_at_300_°C_per_s": "1.3e+13", "log10_rate_constant_per_s": {"rev-vdW-DF2": [0.0, 2.3, 4.0], "r²SCAN+rVV10": [-3.2, -0.3, 1.8], "optB88-vdW": [-0.8, 1.7, 3.4], "RPBE": [-1.7, 0.9, 2.8], "range": [3.2, 2.6, 2.2], "range_without_RPBE": [3.2, 2.6, 2.2]}}}, "in_rev-vdW-DF2": {"apart": {"cyclo[CH(SiI2)CHCHCHCH]*": "Si to 1 Si; C to 1 Si (×2)", "(Cp)*": "C to 1 Si"}, "along_the_path": {"before": {"eV_against_the_top_on_the_structures_mesh": -0.48, "parting_Si2–C4_Å": 1.96, "bonded": "I to 1 Si; Si to 1 Ni and 1 Si; C to 1 Si (×2)"}, "top": {"eV_against_the_top_on_the_structures_mesh": 0.0, "parting_Si2–C4_Å": 2.38, "bonded": "Si to 1 Ni and 2 Si; C to 1 Si (×3)"}, "after": {"eV_against_the_top_on_the_structures_mesh": -0.52, "parting_Si2–C4_Å": 3.36, "bonded": "Si to 1 Ni and 1 Si; C to 1 Si (×3)"}}, "at_the_top": {"bonds_to_the_slab_Å": {"Si2–Ni(s)": [2.29], "Si2–Si(s)": [2.76, 2.89], "C6–Si(s)": [1.99], "C8–Si(s)": [1.99], "C10–Si(s)": [2.04]}, "own_bonds_Å": {"I1–Si2": 2.54, "Si2–I3": 2.6, "Si2–C4": 2.38, "C4–C6": 1.51, "C6–C8": 1.57, "C8–C10": 1.57, "C4–C12": 1.39, "C10–C12": 1.46}, "bader_charge_e": -1.53, "bader_charges_e": {"I1": -0.41, "Si2": 0.82, "I3": -0.39, "C4": -0.18, "C6": -0.54, "C8": -0.55, "C10": -0.47, "C12": -0.03}, "work_function_eV": {"clean": 4.74, "with_it": 4.56}, "d_band_centre_of_the_bonded_atoms_when_clean_eV": -2.67, "largest_move_of_a_slab_atom_Å": 0.41, "wavenumbers_cm-1": "223i 24 30 47 53 58 94 135 172 237 265 280 334 350 367 574 621 671 723 781 808 842 903 932 984 1010 1026 1057 1086 1143 1198 1218 1285 1403 2865 2963 2985 3018 3092", "structure_Å": "I1 0.00 0.00 3.19; Si2 1.39 -1.59 1.77; I3 1.11 -3.89 2.95; C4 3.60 -1.40 2.62; H5 3.09 -1.71 3.54; C6 4.36 -2.38 1.75; H7 4.38 -3.40 2.16; C8 5.79 -1.73 1.63; H9 6.33 -2.01 2.56; C10 5.47 -0.20 1.77; H11 6.30 0.39 2.18; C12 4.26 -0.17 2.58; H13 3.93 0.72 3.13; Ni(s) 1.41 -1.40 -0.51; Si(s) -0.66 -2.49 0.16; Si(s) 3.45 -2.53 -0.01; Si(s) 6.89 -2.34 0.09; Si(s) 5.20 0.77 -0.01"}}, "notes": ["SiI2* has no energy, as it relaxed to SiI* + I*."], "run_times": ["a search for a fragment's poses with the learned potential PET-MAD (121 atoms): 461 s on 16 vCPUs (AMD EPYC).", "a search for a step's saddles with the learned potential PET-MAD (121 atoms): 1,217 s on 16 vCPUs (AMD EPYC).", "rev-vdW-DF2 search for a saddle and its ends in our DFT code, with the learned potential PET-MAD choosing the steps (121 atoms): 390 s on 16 vCPUs (AMD EPYC).", "rev-vdW-DF2 relaxation of a slab in our DFT code (108 atoms): 33 s on 16 vCPUs (AMD EPYC).", "rev-vdW-DF2 single point on a slab in our DFT code, with a search for lower electronic states, 3 runs (108 to 121 atoms): 26 to 305 s each on 16 vCPUs (AMD EPYC).", "r²SCAN+rVV10 single point on a slab in our DFT code, with a search for lower electronic states, 2 runs (108 to 121 atoms): 128 to 166 s each on 16 vCPUs (AMD EPYC).", "optB88-vdW single point on a slab in our DFT code, with a search for lower electronic states, 2 runs (108 to 121 atoms): 46 to 47 s each on 16 vCPUs (AMD EPYC).", "RPBE single point on a slab in our DFT code, with a search for lower electronic states, 2 runs (108 to 121 atoms): 45 to 51 s each on 16 vCPUs (AMD EPYC).", "searches for saddles and their ends with a learned potential, and not DFT (121 atoms): 18 s on one shared H100.", "rev-vdW-DF2 force constants of an adsorbate by finite differences in our DFT code, 3 runs (121 atoms): 366 to 520 s each on 16 vCPUs (AMD EPYC)."]}